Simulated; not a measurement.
{"formula": "CsCeZnS3", "space_group": "Cmcm", "property": "effective masses", "method": {"name": "r²SCAN+rVV10 without spin–orbit coupling or phonons, as the bare bands' conductivity masses, averaged over each edge's carriers at 300 K", "program": "The DFT code and BoltzTraP2 26.3.1", "known_error": "Our tests don't cover masses that fail their checks, or that are from a gap under 0.1 eV."}, "notes": ["Carrier masses, by BoltzTraP2 on the DFT code's bands in r²SCAN+rVV10 without spin–orbit coupling, whose gap is 1.03 eV. They are averaged over the carriers in all of a band edge's valleys at 300 K, with one relaxation time. The figures in these notes are only a guide, and aren't given as values.", "Values are capped at 50 mₑ. A heavier mass is only rough, and the interpolation's noise can make it far too light.", "The remaining notes are on the crystal's structure and ground state.", "r²SCAN leaves the 4f electron of trivalent Ce at the Fermi level, which can make an insulator a metal. A partly filled 4f shell has several states in r²SCAN, and a calculation can end in one that is up to 0.1 eV per atom above the lowest.", "r²SCAN+rVV10 can choose the wrong magnetic order, or give one to a crystal that really has none."], "caution": "The crystal's structure or ground state is in some doubt; see the notes after the results.", "values": {"electron_mass_mₑ": null, "hole_mass_mₑ": null}, "structure": {"cell": {"a": 4.134, "b": 15.169, "c": 10.957}, "sites": [["Cs", "4c", 0, 0.2614, 0.25], ["Ce", "4a", 0, 0, 0], ["Zn", "4c", 0, 0.5411, 0.25], ["S", "4c", 0, 0.9503, 0.25], ["S", "8f", 0, 0.3813, 0.5694]], "relaxed_in": "r²SCAN+rVV10", "starting_structure": "a calculated one from the Alexandria database"}, "ground_state": {"method": "r²SCAN+rVV10", "program": "dft", "energy_above_hull_meV_per_atom": 0, "magnetic_order": "antiferromagnetic"}, "notes_on_the_results": {"notes": ["Electrons: 6.29 mₑ along a, 19.6 along c and 46.7 along b, with a harmonic mean of 13.0. Their density-of-states mass, with all bands and valleys, is 14.3 mₑ. At the edge's own wavevector, the next band of its spin lies 0.08 eV higher. Among the states within 0.1 eV of the edge, that vertical distance falls to zero.", "Holes: 130 mₑ along a, 140 along c and 640 along b, with a harmonic mean of 180. Their density-of-states mass, with all bands and valleys, is 27.8 mₑ. At the edge's own wavevector, the next band of its spin lies 0.03 eV lower. Among the states within 0.1 eV of the edge, that vertical distance falls to zero.", "The magnetic cell is twice as large as the crystal's primitive cell. That folds the bands, so the next band can be the same one, brought from another wavevector.", "These masses aren't settled, since they fail our usual checks: the electrons' and holes' interpolated slopes are too far from the calculated ones.", "The remaining notes are on the crystal's structure and ground state.", "Beside the open 4f shell of trivalent Ce, the gap in r²SCAN+rVV10 usually opens at the 4f levels, and one of this size was typically a third of HSE06's in our tests."]}, "run_times": {"this_property": ["r²SCAN+rVV10 single point with band energies, 6 runs (24 atoms, 72 k-points, spin-polarised): from 1.9 min (bands at 1 k-point) to 8.4 min (bands at 257 k-points) on 16 vCPUs, summing to 26 min.", "BoltzTraP2, band interpolation and Boltzmann transport (24 atoms, 20 bands, 447 irreducible k-points): 7 s on 4 vCPUs (AMD EPYC).", "Together these used 7.1 vCPU-hours."]}}